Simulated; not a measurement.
{"formula": "Tm2Co12P7", "space_group": "P-6", "property": "magnetic moments under pressure", "method": {"name": "r²SCAN, from cells of slightly less and more volume with the shape and atoms relaxed, at 0 K", "program": "our DFT code", "known_error": "In our tests of r²SCAN on three strongly magnetic metals, the net moment's fall with pressure was within 12% of the measured one in two of them, but three times too small in YFe₂, and in 29 crystals whose d ln m/d ln V was 1 or more, another meta-GGA found no magnetic order in half, and typically differed by a factor of two in the rest; none of those tests used our PAW files with 4f in the core."}, "notes": ["The remaining notes are on the crystal's structure and ground state.", "Tm is calculated as trivalent, with its 4f electrons held in the core, so their moment and levels are left out. Its PAW file is pslibrary's, regenerated with an added f projector that was set by agreement with VASP.", "r²SCAN puts the magnetic metals Cr, Fe and Co too low in energy beside many of their compounds, so one that has been made can seem unstable, most of all where that element is among its competing phases.", "r²SCAN can give a metal moments that are too large, or that the real one lacks, and can choose the wrong order."], "caution": "Some of these results are doubtful; see the notes after them.", "structure": {"cell": {"a": 8.896, "c": 3.563}, "sites": [["Tm", "1a", 0, 0, 0], ["Tm", "1d", "1/3", "2/3", 0.5], ["Co", "3j", 0.0998, 0.3935, 0], ["Co", "3j", 0.3936, 0.2145, 0], ["Co", "3k", 0.049, 0.7674, 0.5], ["Co", "3k", 0.5375, 0.1045, 0.5], ["P", "1e", "2/3", "1/3", 0], ["P", "3j", 0.0765, 0.6296, 0], ["P", "3k", 0.2618, 0.0413, 0.5]], "relaxed_in": "r²SCAN", "starting_structure": "a calculated one from the Materials Project"}, "values": {"log_moment_slope_with_log_volume": null, "hydrostatic_bulk_modulus_GPa": null}, "ground_state": {"method": "r²SCAN", "program": "our DFT code", "energy_above_hull_meV_per_atom": 1, "magnetic_order_without_4f_moments": "ferromagnetic"}, "notes_on_the_results": {"notes": ["Under pressure the cell has a strain that costs next to nothing, so no slope is given.", "Its elastic constants didn't settle whether the structure is mechanically stable, and these results are for it with its symmetry kept."]}, "run_times": {"this_property": ["Our DFT code, r²SCAN relaxation in a fixed cell, 3 runs (21 atoms, 504 k-points, spin-polarised): from 99 s (2 steps) to 5.6 min (12 steps) on 16 vCPUs (AMD EPYC), summing to 9.5 min."]}}